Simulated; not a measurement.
{"formula": "MnPdIrO6", "space_group": "P-31c", "property": "Mössbauer parameters", "of": {"nucleus": "193Ir"}, "method": {"name": "r²SCAN", "program": "our DFT code", "known_error": "In our tests its isomer shifts missed 7 measured ones by 0.12 mm/s on average, of a range of 2.5, but none was in an alloy."}, "notes": ["The parameters are for atoms at rest. They are calculated with harder PAW data than usual. Velocities are for the γ ray of 73 keV. They are calculated without the U, on the structure and in the magnetic order that r²SCAN+U gave. The splitting has the sign of eQVzz, for the ground level's tabulated quadrupole moment Q of +751 mb (Stone, IAEA, INDC(NDS)-0833, 2021).", "The hyperfine field rests on the calculated magnetic order, leaves out its orbital and dipolar parts, which can be as large, and isn't given as a value. It has hardly been tested at this nucleus, and may be several times off.", "The isomer shift is against Ir metal, from the density at the nucleus by a straight line that is fitted to the measured shifts of 7 sites. So few sites make the known error itself unsure, and five of them are complex ions, which we calculated in salts of our own choice. We have compared this nucleus's splitting with measurement in only one oxide, where they agreed.", "Spin–orbit coupling is left out, which can move the gradients at and beside Ir. In our tests it moved some heavy elements' by next to nothing, and Bi's in Bi₂Se₃ by over half.", "The gradients are those of the magnetic state, whose order, uneven filling of the orbitals or slight distortion can give a site a gradient or an asymmetry that the structure's symmetry forbids.", "In our repeats, our DFT code's and VASP's largest splittings of this nucleus differed by over a quarter in 8 of 34 crystals.", "The gradient at Ir depends on how its open d shell is filled, which spin–orbit coupling, left out here, can change. In our tests on four salts of Fe with nearly degenerate d orbitals, the splittings were mostly 1.6 to 3 times too large.", "The line was fitted to shifts from −2.26 to +0.26 mm/s, so one outside that range may be further off.", "The remaining notes are on the crystal's structure and ground state.", "The magnetic orders were compared without spin–orbit coupling, which is strong on Ir, and can change which is lowest.", "r²SCAN+U can choose the wrong magnetic order, or give one to a crystal that really has none."], "caution": "The crystal's structure or ground state is in some doubt; see the notes after the results.", "structure": {"cell": {"a": 5.074, "c": 8.756}, "sites": [["Mn", "2b", 0, 0, 0], ["Pd", "2c", "1/3", "2/3", 0.25], ["Ir", "2d", "2/3", "1/3", 0.25], ["O", "12i", 0.0084, 0.3523, 0.6283]], "relaxed_in": "r²SCAN+U (U = 1.7 eV on Mn)", "starting_structure": "a calculated one from the Alexandria database"}, "values": {"sites": {"Ir": {"isomer_shift_mm_per_s": 0.27, "contact_hyperfine_field_T": null}}}, "ground_state": {"method": "r²SCAN+U", "program": "our DFT code", "energy_above_hull_meV_per_atom": 121, "magnetic_order": "ferrimagnetic", "kind_of_order_is_decided_in_this_method": false}, "notes_on_the_results": {"notes": ["At Ir the calculation gives a contact hyperfine field of +81.1 T, counted as positive along the crystal's net spin moment.", "By Löwdin's projections, Ir's d orbitals hold 6.71 electrons, and dxy + dx²−y² − (dxz + dyz)/2 − dz² is +0.10, with z along the axis of Vzz. These counts move charge from anions to cations, so they compare only between sites with like neighbours, and to about 0.03 electron. A positive imbalance makes Vzz more positive, but uneven p orbitals, which aren't counted, often outweigh it.", "The remaining notes are on the crystal's structure and ground state.", "The electrons with a U may settle in several states, and this is the lowest that a search found in this cell.", "The crystal comes out as a metal with its U, which suits insulators: a U favours moments, and an order of charges or orbitals that would open a gap can be missed."]}, "run_times": {"this_property": ["Our DFT code, r²SCAN single point (18 atoms, 48 k-points, spin-polarised): 29 s on 4 vCPUs (AMD EPYC).", "Our DFT code, r²SCAN single point, 2 runs (18 atoms, 600 k-points, spin-polarised): 29 to 39 s each on 16 vCPUs (AMD EPYC).", "Our DFT code, r²SCAN single point with electric field gradients, 2 runs (18 atoms, spin-polarised, 800 eV cutoff): 94 s (600 k-points) and 2.1 min (1,296 k-points) on 16 vCPUs (AMD EPYC).", "Together these used 79 vCPU-minutes."]}}